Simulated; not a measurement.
{"formula": "TiO2", "space_group": "Pnma", "property": "band gap", "method": {"name": "HSE06, without phonons or spin–orbit coupling, but for the values that name the coupling", "program": "dft", "known_error": "In our tests on 35 oxides of early transition metals to which it gave over 4 eV, HSE06's gap was always wider than the measured one, mostly an edge of absorption, by 1.0 eV on average."}, "notes": ["HSE06's band edges were sought on its k-mesh, at points where the ground state's bands lie at or near their edges, and where its own levels pointed to a narrower gap. So a place that symmetry doesn't fix is usually taken from those bands, and is only rough.", "Coordinates of k are in the reciprocal axes of the conventional cell.", "The remaining notes are on the crystal's structure and ground state.", "A real form can lie above another if it is made at high pressure or temperature. DFT can also misrank two forms, as r²SCAN puts rutile above anatase, and hcp Co above bcc."], "structure": {"cell": {"a": 9.402, "b": 2.96, "c": 4.887}, "sites": [["Ti", "4c", 0.1365, 0.25, 0.0867], ["O", "4c", 0.2648, 0.25, 0.3785], ["O", "4c", 0.4736, 0.25, 0.7074]], "relaxed_in": "r²SCAN", "starting_structure": "a measured one from the Crystallography Open Database"}, "values": {"band_gap_eV": 4.14, "gap_type": "indirect", "valence_top_at": "Γ", "conduction_bottom_at": "near k = (0, 0.26, 0)", "least_direct_gap_eV": 4.28, "least_direct_gap_at": "near k = (0, 0.2, 0)", "band_gap_with_spin_orbit_eV": 4.14}, "measured": ["Measured on TiO2 (anatase, I41/amd): band gap 3.3 eV (298 K, stated as direct).", "Measured on TiO2 (phase not stated): band gap 3.2 eV.", "Measured on TiO2 (phase not stated): band gap 3.0 eV (298 K).", "Measured on TiO2 (anatase, I41/amd): smallest direct gap 3.5 eV."], "ground_state": {"method": "r²SCAN", "program": "dft", "energy_above_hull_meV_per_atom": 57, "band_gap_eV": 2.95, "magnetic_order": "none"}, "notes_on_the_results": {"notes": ["Spin–orbit coupling doesn't change the gap in r²SCAN on this structure, and so is taken not to change HSE06's.", "The remaining notes are on the crystal's structure and ground state.", "The crystal lies 57 meV per atom above another structure of this formula, a measured one (COD 7206075) in space group I4_1/amd."]}, "run_times": {"this_property": ["HSE06 single point with band energies (12 atoms, 64 k-points, bands at 2 k-points): 20 s on 16 vCPUs (AMD EPYC).", "r²SCAN+SOC single point with band energies (12 atoms, 64 k-points, with a search for the band edges): 49 s on 16 vCPUs (AMD EPYC).", "Together these used 18 vCPU-minutes.", "Of these, the runs added for a study of the band edges with spin–orbit coupling used 13 vCPU-minutes."]}}